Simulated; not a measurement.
{"formula": "Ba2Ru3O10", "space_group": "C2/m", "property": "band gap", "method": {"name": "HSE06, without phonons or spin–orbit coupling", "program": "dft", "known_error": "In our one test on a magnet of a 4d or 5d metal HSE06's gap was about 2 eV wider than the measured one, and in 44 magnetic insulators of 3d metals it missed by 0.7 eV on average."}, "notes": ["Whether the gap is direct is judged in the zone of the magnetic cell, which is twice as large as the crystal's primitive cell and folds its bands.", "The remaining notes are on the crystal's structure and ground state.", "r²SCAN can choose the wrong magnetic order, or give one to a crystal that really has none."], "caution": "Some of these results are doubtful; see the notes after them.", "values": {"band_gap_eV": 1.42, "gap_type": "direct", "least_direct_gap_eV": 1.42}, "structure": {"cell": {"a": 11.756, "b": 5.762, "c": 6.516, "beta": 104.77}, "sites": [["Ba", "4i", 0.3274, 0, 0.8476], ["Ru", "2a", 0, 0, 0], ["Ru", "4h", 0, 0.2362, 0.5], ["O", "4i", 0.1232, 0, 0.5428], ["O", "4i", 0.1584, 0, 0.088], ["O", "4i", 0.3939, 0, 0.4663], ["O", "8j", 0.0106, 0.2492, 0.8026]], "relaxed_in": "r²SCAN", "starting_structure": "a calculated one from the Open Quantum Materials Database"}, "ground_state": {"method": "r²SCAN", "program": "dft", "energy_above_hull_meV_per_atom": 61, "band_gap_eV": 0.26, "magnetic_order": "antiferromagnetic"}, "notes_on_the_results": {"notes": ["HSE06 can hold up moments and open a false gap in a compound of a 4d or 5d metal that is really a metal, as many ruthenates and molybdates are.", "The remaining notes are on the crystal's structure and ground state.", "Another structure of this formula, one built by analogy with a form of Ba₂Os₃O₁₀, in space group C2/m too but with its atoms arranged differently, lies 36 meV per atom below the crystal.", "Against the structure on which the magnetic orders were first compared, the lowest one's relaxation strains the crystal by up to 3.4% and shifts atoms by up to 0.10 Å.", "The ground state leaves out spin–orbit coupling, which is strong on Ru, and can change or remove the moments, and with them the order and any gap."]}, "run_times": {"this_property": ["HSE06 single point with band energies (30 atoms, 24 k-points, bands at 4 k-points, spin-polarised): 2.5 min on 16 vCPUs (AMD EPYC)."]}}